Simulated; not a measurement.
{"formula": "Zr6C3ON2", "space_group": "C2/m", "property": "Bader charges", "method": {"name": "r²SCAN, with Bader's analysis of the density", "program": "our DFT code", "known_error": "In our tests on over 100 crystals, our DFT code's and VASP's mean charges of an element differed by 0.01 e in the median, and by about 0.3 e at most, in perchlorates, where our DFT code's match a calculation with all the electrons."}, "notes": ["A Bader charge is not an oxidation state: in a salt it's usually smaller, and in an alloy it also counts how the atoms share the space.", "Our own script averages the atoms' charges, and gives any maximum of the density on a bond between two like atoms of a non-metal or metalloid to those atoms.", "Electrons between the atoms, as in an electride, count as an atom's unless the density has a maximum there."], "values": {"mean_charges_e": {"Zr": 1.98, "C": -2.18, "O": -1.5, "N": -1.92}, "mean_basin_volumes_Å3": {"Zr": 11.7, "C": 14.2, "O": 12.2, "N": 13.2}}, "structure": {"cell": {"a": 14.354, "b": 3.283, "c": 6.595, "beta": 103.51}, "sites": [["Zr", "4i", 0.1672, 0, 0.0842], ["Zr", "4i", 0.1709, 0, 0.5837], ["Zr", "4i", 0.4987, 0, 0.7629], ["C", "2a", 0, 0, 0], ["C", "4i", 0.3338, 0, 0.6654], ["O", "2c", 0, 0, 0.5], ["N", "4i", 0.3351, 0, 0.1708]], "relaxed_in": "r²SCAN", "starting_structure": "a calculated one from the Alexandria database"}, "ground_state": {"method": "r²SCAN", "program": "our DFT code", "energy_above_hull_meV_per_atom": 9, "magnetic_order": "none"}, "run_times": {"this_property": ["Our DFT code, r²SCAN single point with Bader charges (12 atoms, 600 k-points): 14 s on 16 vCPUs (AMD EPYC)."]}}